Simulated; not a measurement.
{"formula": "BiSb3Te6", "space_group": "R-3m", "property": "electronic permittivity and Born charges", "method": {"name": "HSE06 perturbation theory, with the ions held, on the structure from r²SCAN+rVV10", "program": "dft", "known_error": "In our tests of HSE06 on 19 crystals without moments, the electronic permittivity was typically 2% from the measured one, and at worst 35% too low."}, "notes": ["The structure's stability wasn't tested in HSE06.", "The remaining notes are on the crystal's structure and ground state.", "The ground state's band edges weren't searched for again with spin–orbit coupling, so its gap with that may be too wide. The ground state's two gaps alone don't show whether spin–orbit coupling has inverted the bands.", "Without spin–orbit coupling, the gap in r²SCAN+rVV10 of a compound of Pb, Bi or Po can be far wider than the real one, as it is in PbTe and Bi₂Te₃.", "With spin–orbit coupling a gap in r²SCAN+rVV10 is usually too narrow, unless the bands are inverted, so it needn't be nearer the real one than the gap without."], "caution": "Some of these results are doubtful; see the notes after them.", "values": {"electronic_permittivity": null, "refractive_index": null, "principal_refractive_indices": null, "birefringence": null, "reflectance_below_the_gap": null, "electronic_polarisability_Å3_per_formula_unit": null, "electronic_permittivity_tensor": null, "born_charges_e": null}, "structure": {"cell": {"a": 8.628, "c": 31.106}, "sites": [["Bi", "6c", 0, 0, 0.3984], ["Sb", "18h", 0.1659, 0.8341, 0.9363], ["Te", "3a", 0, 0, 0], ["Te", "6c", 0, 0, 0.2162], ["Te", "9e", 0.5, 0, 0], ["Te", "18h", 0.1621, 0.8379, 0.1192]], "relaxed_in": "r²SCAN+rVV10", "starting_structure": "an ordered model of a disordered alloy, made by putting other elements into a structure from the Materials Project or the Crystallography Open Database and relaxing it with the learned potential PET-OMat"}, "ground_state": {"method": "r²SCAN+rVV10", "program": "dft", "energy_above_hull_meV_per_atom": 0, "magnetic_order": "none"}, "notes_on_the_results": {"notes": ["The numbers that follow are only as calculated, and are too unsure to count as results. The response to a field didn't converge with the k-points of our usual mesh, and no finer one was run.", "Electronic permittivity ε∞, with the ions held: 28.09 in the plane of a and b and 15.24 along c, with a mean of 23.81. Well below the gap and above the vibrations, the mean gives a refractive index of 4.879, and the birefringence is 1.396, with the lower index for a field along c.", "Born charges in e, as means over directions: Bi +6.88 (principal values +2.94, +8.85 and +8.85), Sb +7.52 (principal values +3.53, +8.90 and +10.13), Te1 −6.70 (principal values −7.72, −7.72 and −4.65), Te2 −4.29 (principal values −5.98, −5.98 and −0.91), Te3 −6.40 (principal values −7.75, −7.01 and −4.43), Te4 −4.07 (principal values −5.90, −5.09 and −1.22).", "Where the gap without exact exchange is narrow or closed, as it is here, HSE06's electronic permittivity can be far off.", "Spin–orbit coupling more than halves the gap in r²SCAN+rVV10, so these values, which leave it out, may be far off."]}, "run_times": {"this_property": ["HSE06 single point (20 atoms, 16 k-points): 39 s on 16 vCPUs (AMD EPYC).", "HSE06 DFPT permittivity and Born charges with their ground state (20 atoms, 16 k-points): 23 min on 32 vCPUs (AMD EPYC).", "Together these used 13 vCPU-hours."]}}